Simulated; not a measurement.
{"series": "the reactions of one O vacancy (at O249, a vacancy of O) in a stack of HfO₂/SiO₂ on Si(001), by the reagent", "what_changes": "the reagent", "about": "These values are gathered from the members' own records, and the series may have further members that aren't given here. A pair of members is compared in the methods that have both. The methods disagree on it if two put it in opposite orders, each by more than any stated margin, and it's otherwise too close to tell if one is within that margin. Signs are counted likewise. A percentage is null where the mean size is within the margin. Agreement between methods doesn't show that they're right.", "quantities": [{"quantity": "the barrier from the start, in eV", "methods_and_checks": [{"for": ["H that leaves"], "about": "Plane-wave PAW DFT, with waves that fade out about a cutoff of 510 eV and end at 561, the one k-point (¼, ¼, ¼) and 0.01 eV of Gaussian smearing. A learned potential proposed each route, and r²SCAN and HSE06 each relaxed its ends and its elastic band, unless a member's note says otherwise. The other hybrids are single points on HSE06's path, and the other functionals on r²SCAN's. Each member has its own lowest route, so the partner atoms can differ, as well as what the series changes. A route has a start and an end. Each is this route's own local minimum, with the reactants or the products side by side, and their lowest form can lie well under it. Against 10 measured activation energies of H₂'s reaction with dangling bonds and of the H's loss, with zero-point terms, HSE06 was 0.35 eV off on average (16% of their size). That missed our marks, but beat predicting no change between like cases. The others' mean misses were: HISS 0.36 eV (17%), r²SCAN 0.39 eV (18%). At the Si and Ge of a channel, its barriers counted from H₂ in the gas were on average 0.33 eV too low (21%), and its energies to free an H atom 0.48 eV too high (18%). Some of the measured barriers count from H₂ dissolved in the oxide, which could move that first error by 0.1 eV (6%) either way. Those are all in Si, SiGe, SiC or SiO₂, and no other material's, passivant's or step's energy was checked."}, {"for": ["H₂"], "about": "Plane-wave PAW DFT, with waves that fade out about a cutoff of 510 eV and end at 561, the one k-point (¼, ¼, ¼) and 0.01 eV of Gaussian smearing. A learned potential proposed each route, and r²SCAN and HSE06 each relaxed its ends and its elastic band, unless a member's note says otherwise. The other hybrids are single points on HSE06's path, and the other functionals on r²SCAN's. Each member has its own lowest route, so the partner atoms can differ, as well as what the series changes. A route has a start and an end. Each is this route's own local minimum, with the reactants or the products side by side, and their lowest form can lie well under it. A site alone was relaxed once from the clean stack's structure, with no search for lower forms. Against 10 measured activation energies of H₂'s reaction with dangling bonds and of the H's loss, with zero-point terms, HSE06 was 0.35 eV off on average (16% of their size). That missed our marks, but beat predicting no change between like cases. The others' mean misses were: HISS 0.36 eV (17%), r²SCAN 0.39 eV (18%). At the Si and Ge of a channel, its barriers counted from H₂ in the gas were on average 0.33 eV too low (21%), and its energies to free an H atom 0.48 eV too high (18%). Some of the measured barriers count from H₂ dissolved in the oxide, which could move that first error by 0.1 eV (6%) either way. Those are all in Si, SiGe, SiC or SiO₂, and no other material's, passivant's or step's energy was checked."}], "members": [{"member": "H that leaves", "note": "The step is H in the O vacancy → the vacancy + H on a nearby anion, in a cell of charge +1. In r²SCAN another route's end, with the products placed otherwise, lies 0.59 eV under this one's, so the barrier from there is that much higher.", "HSE06": 1.86, "HISS": 2.08, "r²SCAN": 1.93}, {"member": "H₂", "note": "The step is the O vacancy + H₂ → 2 H on its cations.", "HSE06": 0.24, "HISS": 0.29, "r²SCAN": 0.16, "r²SCAN+rVV10": 0.16, "RPBE": 0.17}], "agreement": {"margin": 0.05, "all methods": {"on_each_member's_sign": {"agree": 2, "disagree": 0}, "on_each_pair's_order": {"agree": 1, "disagree": 0}}, "HISS against HSE06": {"on_each_member's_sign": {"agree": 2, "disagree": 0}, "on_each_pair's_order": {"agree": 1, "disagree": 0}, "mean_difference": 0.135, "mean_absolute_difference_as_percent_of_the_mean_size": 12.9, "mean_absolute_difference_in_changes_between_members_as_percent_of_their_mean_size": 10.5}, "r²SCAN against HSE06": {"on_each_member's_sign": {"agree": 2, "disagree": 0}, "on_each_pair's_order": {"agree": 1, "disagree": 0}, "mean_difference": -0.005, "mean_absolute_difference_as_percent_of_the_mean_size": 7.1, "mean_absolute_difference_in_changes_between_members_as_percent_of_their_mean_size": 9.3}}}, {"quantity": "the reverse barrier, in eV", "methods_and_checks": [{"for": ["H that leaves"], "about": "Plane-wave PAW DFT, with waves that fade out about a cutoff of 510 eV and end at 561, the one k-point (¼, ¼, ¼) and 0.01 eV of Gaussian smearing. A learned potential proposed each route, and r²SCAN and HSE06 each relaxed its ends and its elastic band, unless a member's note says otherwise. The other hybrids are single points on HSE06's path, and the other functionals on r²SCAN's. Each member has its own lowest route, so the partner atoms can differ, as well as what the series changes. A route has a start and an end. Each is this route's own local minimum, with the reactants or the products side by side, and their lowest form can lie well under it. Against 10 measured activation energies of H₂'s reaction with dangling bonds and of the H's loss, with zero-point terms, HSE06 was 0.35 eV off on average (16% of their size). That missed our marks, but beat predicting no change between like cases. The others' mean misses were: HISS 0.36 eV (17%), r²SCAN 0.39 eV (18%). At the Si and Ge of a channel, its barriers counted from H₂ in the gas were on average 0.33 eV too low (21%), and its energies to free an H atom 0.48 eV too high (18%). Some of the measured barriers count from H₂ dissolved in the oxide, which could move that first error by 0.1 eV (6%) either way. Those are all in Si, SiGe, SiC or SiO₂, and no other material's, passivant's or step's energy was checked."}, {"for": ["H₂"], "about": "Plane-wave PAW DFT, with waves that fade out about a cutoff of 510 eV and end at 561, the one k-point (¼, ¼, ¼) and 0.01 eV of Gaussian smearing. A learned potential proposed each route, and r²SCAN and HSE06 each relaxed its ends and its elastic band, unless a member's note says otherwise. The other hybrids are single points on HSE06's path, and the other functionals on r²SCAN's. Each member has its own lowest route, so the partner atoms can differ, as well as what the series changes. A route has a start and an end. Each is this route's own local minimum, with the reactants or the products side by side, and their lowest form can lie well under it. A site alone was relaxed once from the clean stack's structure, with no search for lower forms. Against 10 measured activation energies of H₂'s reaction with dangling bonds and of the H's loss, with zero-point terms, HSE06 was 0.35 eV off on average (16% of their size). That missed our marks, but beat predicting no change between like cases. The others' mean misses were: HISS 0.36 eV (17%), r²SCAN 0.39 eV (18%). At the Si and Ge of a channel, its barriers counted from H₂ in the gas were on average 0.33 eV too low (21%), and its energies to free an H atom 0.48 eV too high (18%). Some of the measured barriers count from H₂ dissolved in the oxide, which could move that first error by 0.1 eV (6%) either way. Those are all in Si, SiGe, SiC or SiO₂, and no other material's, passivant's or step's energy was checked."}], "members": [{"member": "H that leaves", "note": "The step is H in the O vacancy → the vacancy + H on a nearby anion, in a cell of charge +1. In r²SCAN another route's end, with the products placed otherwise, lies 0.59 eV under this one's, so the barrier from there is that much higher.", "HSE06": 0.56, "HISS": 0.61, "r²SCAN": 0.51}, {"member": "H₂", "note": "The step is the O vacancy + H₂ → 2 H on its cations.", "HSE06": 2.01, "HISS": 2.28, "r²SCAN": 1.88, "r²SCAN+rVV10": 1.85, "RPBE": 1.55}], "agreement": {"margin": 0.05, "all methods": {"on_each_member's_sign": {"agree": 2, "disagree": 0}, "on_each_pair's_order": {"agree": 1, "disagree": 0}}, "HISS against HSE06": {"on_each_member's_sign": {"agree": 2, "disagree": 0}, "on_each_pair's_order": {"agree": 1, "disagree": 0}, "mean_difference": 0.16, "mean_absolute_difference_as_percent_of_the_mean_size": 12.5, "mean_absolute_difference_in_changes_between_members_as_percent_of_their_mean_size": 15.2}, "r²SCAN against HSE06": {"on_each_member's_sign": {"agree": 2, "disagree": 0}, "on_each_pair's_order": {"agree": 1, "disagree": 0}, "mean_difference": -0.09, "mean_absolute_difference_as_percent_of_the_mean_size": 7.0, "mean_absolute_difference_in_changes_between_members_as_percent_of_their_mean_size": 5.5}}}, {"quantity": "the reaction energy, in eV", "methods_and_checks": [{"for": ["H that leaves"], "about": "Plane-wave PAW DFT, with waves that fade out about a cutoff of 510 eV and end at 561, the one k-point (¼, ¼, ¼) and 0.01 eV of Gaussian smearing. A learned potential proposed each route, and r²SCAN and HSE06 each relaxed its ends and its elastic band, unless a member's note says otherwise. The other hybrids are single points on HSE06's path, and the other functionals on r²SCAN's. Each member has its own lowest route, so the partner atoms can differ, as well as what the series changes. A route has a start and an end. Each is this route's own local minimum, with the reactants or the products side by side, and their lowest form can lie well under it. Against 10 measured activation energies of H₂'s reaction with dangling bonds and of the H's loss, with zero-point terms, HSE06 was 0.35 eV off on average (16% of their size). That missed our marks, but beat predicting no change between like cases. The others' mean misses were: HISS 0.36 eV (17%), r²SCAN 0.39 eV (18%). At the Si and Ge of a channel, its barriers counted from H₂ in the gas were on average 0.33 eV too low (21%), and its energies to free an H atom 0.48 eV too high (18%). Some of the measured barriers count from H₂ dissolved in the oxide, which could move that first error by 0.1 eV (6%) either way. Those are all in Si, SiGe, SiC or SiO₂, and no other material's, passivant's or step's energy was checked."}, {"for": ["H₂"], "about": "Plane-wave PAW DFT, with waves that fade out about a cutoff of 510 eV and end at 561, the one k-point (¼, ¼, ¼) and 0.01 eV of Gaussian smearing. A learned potential proposed each route, and r²SCAN and HSE06 each relaxed its ends and its elastic band, unless a member's note says otherwise. The other hybrids are single points on HSE06's path, and the other functionals on r²SCAN's. Each member has its own lowest route, so the partner atoms can differ, as well as what the series changes. A route has a start and an end. Each is this route's own local minimum, with the reactants or the products side by side, and their lowest form can lie well under it. A site alone was relaxed once from the clean stack's structure, with no search for lower forms. Against 10 measured activation energies of H₂'s reaction with dangling bonds and of the H's loss, with zero-point terms, HSE06 was 0.35 eV off on average (16% of their size). That missed our marks, but beat predicting no change between like cases. The others' mean misses were: HISS 0.36 eV (17%), r²SCAN 0.39 eV (18%). At the Si and Ge of a channel, its barriers counted from H₂ in the gas were on average 0.33 eV too low (21%), and its energies to free an H atom 0.48 eV too high (18%). Some of the measured barriers count from H₂ dissolved in the oxide, which could move that first error by 0.1 eV (6%) either way. Those are all in Si, SiGe, SiC or SiO₂, and no other material's, passivant's or step's energy was checked."}], "members": [{"member": "H that leaves", "note": "The step is H in the O vacancy → the vacancy + H on a nearby anion, in a cell of charge +1. In r²SCAN another route's end, with the products placed otherwise, lies 0.59 eV under this one's, so the barrier from there is that much higher.", "HSE06": 1.31, "HISS": 1.47, "r²SCAN": 1.43}, {"member": "H₂", "note": "The step is the O vacancy + H₂ → 2 H on its cations.", "HSE06": -1.77, "HISS": -2.0, "r²SCAN": -1.72, "r²SCAN+rVV10": -1.69, "RPBE": -1.38}], "agreement": {"margin": 0.05, "all methods": {"on_each_member's_sign": {"agree": 2, "disagree": 0}, "on_each_pair's_order": {"agree": 1, "disagree": 0}}, "HISS against HSE06": {"on_each_member's_sign": {"agree": 2, "disagree": 0}, "on_each_pair's_order": {"agree": 1, "disagree": 0}, "mean_difference": -0.035, "mean_absolute_difference_as_percent_of_the_mean_size": 12.7, "mean_absolute_difference_in_changes_between_members_as_percent_of_their_mean_size": 12.7}, "r²SCAN against HSE06": {"on_each_member's_sign": {"agree": 2, "disagree": 0}, "on_each_pair's_order": {"agree": 1, "disagree": 0}, "mean_difference": 0.085, "mean_absolute_difference_as_percent_of_the_mean_size": 5.5, "mean_absolute_difference_in_changes_between_members_as_percent_of_their_mean_size": 2.3}}}]}